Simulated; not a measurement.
{"formula": "PdAg2F", "space_group": "P4/mmm", "property": "plasma frequency and Fermi velocity", "method": {"name": "r²SCAN", "program": "The DFT code and BoltzTraP2 26.3.1", "known_error": "In our tests on 28 metals, its plasma frequencies missed the measured ones by 13% in the median and were mostly too high, most of all in the magnets Fe and FeSn, at 1.7 and 2.6 times the measured."}, "notes": ["BoltzTraP2 interpolated the bands from 315 irreducible k-points. The sums over the Fermi surface are at 300 K, without spin–orbit coupling. The plasma frequency is Drude's, unscreened. All electrons are taken to have one mean free path λ, which isn't calculated. Correlations that make electrons heavier are left out."], "structure": {"cell": {"a": 2.83, "c": 7.286}, "sites": [["Pd", "1a", 0, 0, 0], ["Ag", "2h", 0.5, 0.5, 0.2757], ["F", "1b", 0, 0, 0.5]], "relaxed_in": "r²SCAN", "starting_structure": "a calculated one from the Alexandria database"}, "values": {"plasma_frequency_eV": 4.62, "rms_fermi_velocity_1e5_m_per_s": 7.41, "resistivity_times_mean_free_path_1e-16_ohm_m2": 17.9, "lowest_plasma_frequency_eV": 2.26, "highest_plasma_frequency_eV": 5.42, "resistivity_times_mean_free_path_along_best_axis_1e-16_ohm_m2": 13.0, "resistivity_times_mean_free_path_along_worst_axis_1e-16_ohm_m2": 71.5}, "ground_state": {"method": "r²SCAN", "program": "dft", "energy_above_hull_meV_per_atom": 41, "magnetic_order": "none"}, "notes_on_the_results": {"notes": ["The plasma frequency is 5.42 eV in the ab plane and 2.26 along c, with a root mean square of 4.62. On their own k-mesh, these sums have 0.22 states per eV and atom at the Fermi level.", "The resistivity times λ is 13.0 × 10⁻¹⁶ Ω m² in the ab plane and 71.5 along c, with a harmonic mean of 17.9."]}, "run_times": {"this_property": ["r²SCAN single point with band energies, 3 runs (4 atoms, 726 k-points): from 14 s (bands at 135 k-points) to 22 s (bands at 320 k-points) on 4 vCPUs (Intel Xeon), summing to 50 s.", "BoltzTraP2, band interpolation and Boltzmann transport, 2 runs (4 atoms, 3 bands): 7 s (135 irreducible k-points) and 7 s (315 irreducible k-points) on 4 vCPUs (AMD EPYC).", "Together these used 4.3 vCPU-minutes."]}}